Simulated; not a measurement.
{"material": "amorphous Al₄₀Hf₃₈La₂₂ oxide", "nominal_atomic_percent": {"Al": 14.87, "Hf": 14.13, "La": 8.18, "O": 62.83}, "how_its_cells_were_made": "The learned potential PET-MAD-S 1.6 cooled 6 melts of about 100 atoms (starting temperature 3800 to 4400 K) at 84 to 97 K/ps, with its pressure corrected to DFT's, to 45% of their starting temperature, and then to 300 K in a few ps. VASP, in r²SCAN+rVV10 without spin, then relaxed each glass's atoms and volume at 0 K. Springs kept the hot anions from pairing. So fast a quench leaves more disorder than a real glass has, and the composition may really crystallise or unmix.", "cell": "Number 2 of 6. One cell's values scatter about the glass's.", "atoms_in_the_cell": {"Al": 16, "Hf": 14, "La": 8, "O": 64}, "structure": {"method": "A learned potential's quench, last relaxed in r²SCAN+rVV10 by our DFT code.", "cubic_cell_side_angstrom": 10.877, "positions_angstrom": {"Al": [[2.7, 0.72, 9.23], [2.62, 3.9, 5.63], [2.97, 5.9, 1.63], [10.1, 1.73, 2.84], [4.31, 1.32, 4.33], [4.39, 6.42, 3.97], [0.42, 10.78, 0.57], [3.09, 0.81, 6.46], [5.49, 2.22, 7.74], [5.24, 0.96, 10.35], [5.43, 2.27, 2.12], [9.02, 8.94, 6.4], [0.22, 0.37, 5.38], [8.31, 4.68, 8.12], [5.59, 10.24, 2.12], [7.51, 0.23, 8.14]], "Hf": [[8.1, 4.61, 2.59], [6.98, 3.01, 5.33], [9.63, 4.85, 10.71], [2.53, 2.33, 1.27], [10.74, 6.38, 7.71], [7.7, 6.51, 5.08], [2.14, 4.26, 9.38], [0.93, 9.39, 8.09], [4.1, 8.49, 10.29], [6.52, 7.5, 1.73], [1.6, 7.05, 4.95], [0.84, 7.57, 10.7], [10.27, 3.89, 5.5], [0.53, 4.59, 2.59]], "La": [[4.7, 5.93, 7.45], [8.09, 1.61, 0.04], [7.38, 7.82, 9.24], [5.85, 4.53, 10.62], [5.88, 9.27, 5.21], [9.3, 8.93, 2.71], [10.73, 2.03, 8.47], [2.25, 9.71, 3.1]], "O": [[5.68, 7.03, 10.8], [8.97, 0.75, 8.94], [2.24, 4.4, 1.02], [2.22, 8.64, 9.46], [5.94, 7.23, 3.91], [3.41, 7.91, 4.42], [9.87, 0.72, 1.29], [7.96, 8.37, 0.67], [8.93, 2.68, 4.05], [5.97, 1.96, 3.93], [10.37, 0.24, 3.79], [6.04, 0.76, 1.2], [0.52, 8.34, 4.03], [9.84, 5.05, 3.77], [6.97, 1.47, 6.95], [3.97, 1.4, 8.03], [4.87, 8.91, 1.31], [8.13, 6.71, 2.99], [8.3, 8.59, 4.86], [10.42, 10.02, 6.55], [6.83, 4.7, 4.19], [3.31, 2.31, 5.48], [6.91, 9.45, 2.88], [1.95, 0.06, 5.12], [6.71, 5.41, 8.55], [6.0, 2.37, 9.43], [4.56, 5.84, 2.28], [8.45, 3.54, 9.55], [10.82, 6.1, 1.0], [7.8, 5.54, 0.79], [1.38, 7.8, 6.91], [9.55, 3.61, 1.52], [8.2, 4.53, 6.25], [4.41, 10.68, 3.31], [3.53, 5.41, 5.22], [1.21, 3.88, 4.53], [3.87, 5.14, 9.55], [10.74, 1.97, 6.1], [9.16, 6.02, 9.1], [5.54, 3.58, 6.63], [0.76, 2.57, 2.42], [2.28, 2.26, 9.98], [1.1, 6.03, 9.31], [0.23, 3.67, 10.11], [1.89, 6.06, 3.05], [1.87, 0.31, 7.66], [6.33, 7.11, 6.33], [6.8, 3.27, 1.67], [10.17, 4.29, 7.56], [9.12, 7.22, 6.78], [0.33, 5.76, 5.85], [7.67, 9.58, 7.32], [10.5, 8.25, 9.07], [6.55, 10.78, 9.6], [3.88, 10.67, 10.19], [0.81, 0.04, 9.75], [2.71, 7.29, 0.61], [2.27, 4.09, 7.4], [0.35, 9.1, 1.09], [4.46, 2.43, 0.52], [4.59, 0.19, 5.77], [3.76, 2.31, 2.87], [4.96, 8.1, 8.58], [1.9, 0.43, 1.37]]}}, "density": {"method": "The volume that VASP's r²SCAN+rVV10 gave after the learned potential's quench.", "known_error": "It was 4% from the measured density (root mean square) in 45 oxide glasses and dense films.", "g_per_cm3": 6.54}, "thermal_conductivity": {"method": "Calculated by the harmonic theory of Allen and Feldman, in r²SCAN+rVV10 without spin, by our plane-wave PAW DFT code. That relaxed the cell's atoms again at its volume, to 0.003 eV/Å, and found its force constants by perturbation theory, at 500 eV and Γ. They were interpolated to 4×4×4 wavevectors, with the long-ranged forces of the Born charges. A mode's diffusivity sums its couplings to the others by the heat flux, and we gave that sum's delta function a Gaussian's standard deviation of 1.2 meV, which is four spacings of the lower half of the modes. The modes have Bose–Einstein statistics, and the structure is frozen at every temperature. Anharmonicity, the long free paths of sound waves, any electrons' heat and a film's interfaces are left out.", "known_error": "It usually reads low, and it failed its check on films. For about 55 bulk oxide glasses at room temperature, it gave a median 0.8 of the measured value, and 0.65 to 1.1 for eight in ten. About a quarter of those were measured as diffusivities, which we multiplied by our own heat capacities. For 19 oxide and nitride films the median was 0.8 too, but that range was 0.5 to 1.6, and it predicted the changes between one laboratory's films no better than assuming none. In–Zn and In–Ga–Zn oxides read 0.45 to 0.75, and no oxide of Hf or Zr could be checked. Other temperatures are nearly unchecked, and the cold values can be much lower still, as Si₃N₄'s was at 100 K.", "at_300_k_w_per_m_k": 0.827, "along_x_y_and_z_at_300_k_w_per_m_k": [0.793, 0.748, 0.94], "by_temperature_w_per_m_k": {"100 K": 0.378, "150 K": 0.543, "200 K": 0.668, "250 K": 0.76, "300 K": 0.827, "400 K": 0.912, "500 K": 0.96, "600 K": 0.989}}, "dielectric_response": {"method": "Perturbation theory in r²SCAN+rVV10 by our DFT code, on a shifted 2×2×2 mesh, with the ions' part from the harmonic modes at Γ. One soft mode can dominate that part in a cell.", "known_error": "These weren't themselves checked against measurements. In 356 oxide cells both constants were a median 2% above those of a method in VASP, whose static constant erred by about 25% against measured oxides. That one was 1.6 to 1.8 times too high for five of nine films with much La or Zr, and only 0.4 to 0.6 of the four highest measured constants, those of Nb₂O₅, SrTa₂O₆, LaLuO₃ and a bismuth borate.", "electronic_dielectric_constant": 3.75, "static_dielectric_constant": 16.0, "mean_born_charges_e": {"Al": 2.87, "Hf": 4.69, "La": 4.11, "O": -2.26}}, "run_times": ["r²SCAN+rVV10 relaxation, perturbation theory with a field and Allen–Feldman sums in our DFT code (102 atoms): 728 s on 16 vCPUs (AMD EPYC)."]}